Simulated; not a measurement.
{"formula": "Na2Cu3Ge4O12", "space_group": "P-1", "property": "magnetic ground state among collinear orders", "method": {"name": "r²SCAN+U (U = 3 eV on Cu)", "program": "dft", "known_error": "It can choose the wrong order, or give one to a crystal that really has none, and on three antiferromagnets of divalent Cu in our tests, r²SCAN with a U made the strongest coupling 1.3 to 1.9 times the measured one. Its competing phases and elements may have used one too. Put on one zero, their energies agreed within 0.13 meV per atom in nine of ten, but about one magnetic run in fifty ended in another state."}, "notes": ["The moments are spins alone, and a site's is that within a sphere whose radius is about 0.4 of its atom's shortest bond.", "A label such as Cu1 counts that element's sites, in the structure's order.", "In our tests on ten oxides and oxychlorides of divalent Cu, the gap in r²SCAN with a U missed measured ones by 0.4 eV on average, and was from 1.0 too narrow to 0.4 too wide."], "caution": "Some of these results are doubtful; see the notes after them.", "structure": {"cell": {"a": 5.491, "b": 6.208, "c": 7.685, "alpha": 87.6, "beta": 77.63, "gamma": 87.16}, "sites": [["Na", "2i", 0.0912, 0.245, 0.5908], ["Cu", "1a", 0, 0, 0], ["Cu", "2i", 0.4908, 0.8428, 0.177], ["Ge", "2i", 0.2442, 0.3975, 0.182], ["Ge", "2i", 0.3066, 0.7794, 0.6276], ["O", "2i", 0.0633, 0.5948, 0.6806], ["O", "2i", 0.2342, 0.9932, 0.7744], ["O", "2i", 0.2705, 0.1674, 0.055], ["O", "2i", 0.2764, 0.6549, 0.09], ["O", "2i", 0.2967, 0.8834, 0.4169], ["O", "2i", 0.4168, 0.3659, 0.355]], "relaxed_in": "r²SCAN+U (U = 3 eV on Cu)", "starting_structure": "a measured one from the Crystallography Open Database"}, "values": {"magnetic_order": "ferrimagnetic", "kind_of_order_is_decided_in_this_method": false, "net_moment_μB_per_formula_unit": 1.0, "magnetisation_T": 0.046, "site_moments_μB": {"Cu1": -0.72, "Cu2": 0.72, "O4": 0.06, "O5": 0.05}, "list_of_orders": [{"order": "spins opposed in all of the Cu1–Cu2 pairs at 3.01 Å, none of the Cu2–Cu2 pairs at 3.26 Å, none at 5.13 Å and all at 5.44 Å", "energy_meV_per_magnetic_atom": -12.7}, {"order": "spins opposed in all of the Cu1–Cu2 pairs at 3.01 Å, all of the Cu2–Cu2 pairs at 3.26 Å, none at 5.13 Å and all at 5.44 Å", "energy_meV_per_magnetic_atom": -12.7}, {"order": "spins opposed in all of the Cu1–Cu2 pairs at 3.01 Å, all of the Cu2–Cu2 pairs at 3.26 Å, all at 5.13 Å and all at 5.44 Å", "energy_meV_per_magnetic_atom": -12.6}, {"order": "the ground state's order (spins opposed in all of the Cu1–Cu2 pairs at 3.01 Å, none of the Cu2–Cu2 pairs at 3.26 Å, none at 5.13 Å and none at 5.44 Å)", "energy_meV_per_magnetic_atom": -12.5}, {"order": "parallel spins", "energy_meV_per_magnetic_atom": 0}]}, "ground_state": {"method": "r²SCAN+U", "program": "dft", "energy_above_hull_meV_per_atom": 20}, "notes_on_the_results": {"notes": ["By their coarse meshes of k-points, the list's energies can be several meV off.", "The magnetic order is undecided, since the lowest states are too close to rank with confidence. One of them has opposed spins and no net moment, and the values are for another. Spins are opposed in all of the Cu1–Cu2 pairs at 3.03 Å and in none of the Cu2–Cu2 pairs at 3.27 Å.", "No state is clearly lower than this one, of those found from 18 collinear starts. The list's distances and energies, per Cu, are from rougher runs with fewer k-points, on the structure relaxed from parallel spins. With the two compared states relaxed and with the full k-points, this state lies 13.6 meV per Cu below parallel spins. The gap depends on the order: in r²SCAN+U and on the same k-points, another state, with opposed spins and no net moment, has a gap that is 0.14 eV wider. The list leaves out further states, from −12.5 up.", "The electrons with a U may settle in several states, and this is the lowest that a search found in this cell."]}}